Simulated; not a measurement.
{"subject": "Diffusion of one Co adatom on Al(111) with W in a quarter of its top layer", "series": ["Adatoms on Al(111) with W in a quarter of its top layer, in which the adatom changes", "Co adatoms on Al(111), with a solute in a quarter of its top layer, in which the solute changes"], "substrate": "The cell has Al₆₀W₄ and one adatom, in 11.28 × 11.28 Å at 60°, and is 22.4 Å high. It was cut from the fcc crystal (a = 3.990 Å in r²SCAN+rVV10), with close-packed rows along x, and its lowest 32 atoms are held. The added element's arrangement is a chosen model, p(2×2), and wasn't compared with others, such as mixed, clustered or misfitted ones. The clean slab was relaxed in each semilocal method, also from one random shake, which found nothing lower by over 0.02 eV. No other reconstruction was tried, whatever the real face does.", "method": {"r²SCAN+rVV10": "Plane-wave PAW in our DFT code, with a cutoff of 510 eV (the middle of a smooth one), 3 × 3 k-points centred on Γ, Gaussian smearing of 0.15 eV extrapolated to zero, and a dipole correction. Spin is collinear, with a free moment. Each site and saddle is converged to 0.03 eV/Å on DFT's own forces, and each saddle's DFT curvature along its path is negative or nearly zero, unless a doubt says otherwise. Forces had an SCF tolerance of 1e-6 eV an atom, which is looser than the default. Each energy had the default, and the program's search for lower electronic states.", "PBEsol": "Converged in the same way at its own lattice constant (+0.6%), with a cutoff of 420 eV. Its points began at r²SCAN+rVV10's, and it had no search of its own for other sites or paths.", "RPBE": "Converged in the same way at its own lattice constant (+1.9%), with a cutoff of 420 eV. Its points began at r²SCAN+rVV10's, and it had no search of its own for other sites or paths.", "search": "The learned potential PET-OMat-S v1.0.0, corrected to this case's 25 r²SCAN+rVV10 points, proposed the structures. From 9 unlike places it found 3 sites and traced 4 paths between sites, and 1 exchange with one surface atom, of which DFT followed the lowest if it came within about 0.6 eV of the hops. Every energy here is DFT's, but which sites a saddle joins, and the stability of each point in other directions, rest on that corrected potential.", "left_out": "The energies have no zero-point or thermal part, and no spin–orbit coupling. The cell is neutral, and the surface has no defects but those named."}, "known_errors": ["No measurement on a strained, capped, alloyed or partly covered metal was compared. Against 87 measured barriers on flat faces, mostly of metals, r²SCAN+rVV10's median error is 26% (0.08 eV), more often too high than too low, which misses our mark of 20%. Between cases that share an adatom or a substrate and differ by over 0.1 eV, it has the right order in 169 of 186 pairs, with a mean error of 47% of the mean difference. The measurements have errors too, and those of different laboratories sometimes differ severalfold. On the 67 that all three have, the median errors are 25% in r²SCAN+rVV10, 26% in PBEsol and 19% in RPBE.", "Against 26 measured adsorption energies of metal atoms, nearly all on metals, r²SCAN+rVV10's median error is 26% (0.53 eV; always guessing the measured median gives 15%), and it binds too strongly in 21. That misses our mark of 10%.", "A harder search from other starts, begun on another potential, was made for 24 random cases of this sort. It changed none of 31 barriers by over 0.03 eV, and 2 more had a value in only one of the searches. Rearranged structures are only met by chance, and it met one over 0.1 eV below the usual search's lowest in 1 of those cases. In one its lowest site was 1.6 eV (20%) higher.", "In 15 random cases on flat metals, two more layers with a finer k-mesh and more vacuum changed barriers by a mean of 0.01 eV (2% of their mean size) and at most 0.03 eV, and adsorption energies by a mean of 0.04 eV (1% or less of their mean size) and at most 0.14 eV. In 1 case the larger cell gave no barrier. In one more the two cells' lowest sites were unlike structures, 2.8 eV apart.", "In 11 random cases on flat metals, a wider cell changed barriers by a mean of 0.01 eV (3% of their mean size) and at most 0.07 eV, and adsorption energies by a mean of 0.04 eV (1% of their mean size) and at most 0.11 eV. In one more the two cells' lowest sites were unlike structures, 1.1 eV apart."], "meanings": "An adsorption energy is from the clean slab and the free atom, and is negative where the atom binds. A barrier for hopping is the highest saddle on the lowest route that was found from the adatom's lowest site to a copy of it, less that site's energy. A structure counts as rearranged, and not as a site, if an atom of the slab has left its place, or if the adatom lies over 2 Å below where it would touch the slab from above (by covalent radii). In an exchange the adatom takes a surface atom's place, and that atom becomes the adatom. Its barrier also counts from the lowest site.", "doubts": ["Some of these results are doubtful; see the notes after them."], "energies_eV": {"barrier for hopping, in the easiest direction": {"r²SCAN+rVV10": 0.695, "PBEsol": 1.524, "RPBE": 1.2}, "barrier for exchange with a surface atom": {"r²SCAN+rVV10": 0.317, "PBEsol": 0.207, "RPBE": 0.243}, "adsorption energy": {"r²SCAN+rVV10": -3.647, "PBEsol": -5.198, "RPBE": -3.842}, "energy after an exchange, from the adatom's lowest site": {"r²SCAN+rVV10": -1.107}, "adsorption energy in the rearranged structure": {"r²SCAN+rVV10": -4.755}}, "agreement_between_methods": ["The barrier for hopping spans 0.829 eV among these 3 methods, or 73% of their mean size.", "The adsorption energy spans 1.551 eV among these 3 methods, or 37% of their mean size.", "Of the easiest hop and exchange, exchange is lower in r²SCAN+rVV10, PBEsol and RPBE.", "They agree on the sign of each energy that more than one of them gives."], "second_code": "A repeat in VASP gives no value, as it seems to have ended in another electronic state, with a force of 1.53 eV/Å on a free atom.", "rates_per_second": {"about": "At 25, 100, 250 and 400 °C, for crossing one copy of that saddle from the site that its barrier counts from, by transition-state theory with no tunnelling or recrossing. Every method takes r²SCAN+rVV10's prefactors, which treat the adatom alone, on a held slab, as a quantum harmonic oscillator. The prefactors haven't been checked against measurements, and an error of 0.1 eV in a barrier changes a rate 49-fold at 25 °C and 5.6-fold at 400 °C.", "hopping, in the easiest direction": {"prefactor": "5.8e12, 5.7e12, 5.6e12, 5.6e12 (from vibrations of 4.2, 4.4 and 7.2 THz at the site, and 4.5 and 5.4 THz across the saddle)", "r²SCAN+rVV10": "1.0e1, 2.3e3, 1.1e6, 3.5e7", "PBEsol": "1.0e-13, 1.5e-8, 1.2e-2, 2.2e1", "RPBE": "3.0e-8, 3.5e-4, 1.5e1, 5.8e3", "fastest_over_slowest": "1.0e14, 1.6e11, 9.7e7, 1.6e6"}, "exchange with a surface atom": {"prefactor": "5.8e12, 5.7e12, 5.6e12, 5.6e12 (assumed to be that for hopping in the easiest direction, so these rates may be tenfold off or more)", "r²SCAN+rVV10": "2.5e7, 3.0e8, 5.0e9, 2.4e10", "PBEsol": "1.8e9, 9.1e9, 5.7e10, 1.6e11", "RPBE": "4.5e8, 3.0e9, 2.6e10, 8.5e10", "fastest_over_slowest": "72, 31, 11, 6.7"}}, "routes_in_r²SCAN+rVV10": {"barrier for hopping, in the easiest direction": "Routes of this height span the whole plane. On the corrected potential one of them has 3 moves, of 1.8, 2.4 and 2.4 Å, and advances by (5.6, 0.0) Å.", "barrier for exchange with a surface atom": "On the corrected potential the Al atom that is pushed out ends 2.9 Å from where the adatom was."}, "sites_and_saddles_in_r²SCAN+rVV10": {"lowest site": {"nearest_neighbours_A": "1 W at 2.25", "height_over_the_clean_slab's_outermost_atom_A": 0.86, "most_displaced_atom_of_the_slab": "W, by 0.81 Å", "adatom's_Hirshfeld_moment_muB": 1.22, "cell's_moment_muB": 1.0, "change_in_the_work_function_eV": 0.05, "atoms_around_the_adatom_A": "Co 0.00 0.00 0.00; W 0.00 -1.80 -1.35; Al -1.53 1.58 -0.78; Al 1.53 1.58 -0.78; Al -2.68 -1.05 -0.86; Al 2.68 -1.05 -0.87; Al 0.00 0.47 -2.98; Al 0.00 3.90 -0.89; Al -1.50 -3.74 -0.64; Al 1.51 -3.74 -0.64; Al -1.57 -1.81 -3.35; Al 1.57 -1.81 -3.35"}, "saddle of the hop": {"energy_over_the_lowest_site_eV": 0.695, "place": "0.3 Å from a bridge", "nearest_neighbours_A": "2 Al at 2.35, 1 Al at 2.57, 1 W at 3.25", "height_over_the_clean_slab's_outermost_atom_A": 1.63, "most_displaced_atom_of_the_slab": "Al, by 0.20 Å", "adatom's_Hirshfeld_moment_muB": 1.98, "cell's_moment_muB": 2.49, "change_in_the_work_function_eV": -0.14, "adatom's_rough_share_of_the_motion_along_the_path": 0.83, "atoms_around_the_adatom_A": "Co 0.00 0.00 0.00; Al 0.53 1.47 -1.75; Al -1.01 -1.20 -1.75; Al 1.84 -1.06 -1.44; W -2.30 1.33 -1.87; W 3.33 1.36 -1.92; W 0.49 -3.57 -1.92; Al -0.92 0.53 -3.98"}, "saddle of the exchange": {"energy_over_the_lowest_site_eV": 0.317, "nearest_neighbours_A": "1 W at 2.22, 1 Al at 2.24", "height_over_the_clean_slab's_outermost_atom_A": 0.25, "most_displaced_atom_of_the_slab": "Al, by 0.93 Å, with its neighbours 1 Co at 2.24, 1 W at 2.54 Å", "adatom's_Hirshfeld_moment_muB": 0.0, "change_in_the_work_function_eV": 0.13, "adatom's_rough_share_of_the_motion_along_the_path": 0.59, "atoms_around_the_adatom_A": "Co 0.00 0.00 0.00; W 1.53 1.43 -0.73; Al -0.87 -2.02 0.47; Al -2.14 0.85 -0.03; Al -0.49 0.16 -2.31; Al 2.11 -1.38 -0.21; Al -0.49 3.33 -0.34; Al 2.29 0.05 -2.73; Al 0.80 -2.32 -2.60; Al -3.44 -1.57 -0.33; Al 0.71 2.68 -2.77; Al -1.97 -2.31 -2.56; Al 3.95 0.98 -0.02; Al 0.89 -3.99 -0.26"}, "end of the exchange": {"energy_over_the_lowest_site_eV": -1.107, "nearest_neighbours_A": "1 Al at 2.33, 1 Al at 2.41, 1 Al at 2.42, 1 Al at 2.48, 1 W at 2.54, 1 Al at 2.61", "height_over_the_clean_slab's_outermost_atom_A": -0.51, "most_displaced_atom_of_the_slab": "Al, by 1.67 Å, with its neighbours 1 Co at 2.33, 1 W at 2.59 Å", "place": "in the place of the atom that it pushed out", "adatom's_Hirshfeld_moment_muB": 0.0, "change_in_the_work_function_eV": 0.04, "atoms_around_the_adatom_A": "Co 0.00 0.00 0.00; Al -0.92 -1.00 1.89; Al -0.33 1.44 -1.90; Al 1.09 -1.05 -1.90; Al 2.41 -0.26 0.50; W 1.18 2.25 0.18; Al -1.67 -1.02 -1.74; Al -1.68 2.04 0.49; Al 0.96 -2.54 0.44; Al -3.18 -0.28 0.49; W -1.85 -2.78 0.26; Al 2.52 1.38 -1.89; Al -3.16 1.38 -1.86; Al -0.36 -3.51 -1.85"}, "other site 1": {"energy_over_the_lowest_site_eV": 0.668, "place": "an fcc hollow (above no atom of the second layer)", "nearest_neighbours_A": "3 Al at 2.41", "height_over_the_clean_slab's_outermost_atom_A": 1.69, "most_displaced_atom_of_the_slab": "Al, by 0.06 Å", "adatom's_Hirshfeld_moment_muB": 2.0, "cell's_moment_muB": 2.35, "change_in_the_work_function_eV": -0.17, "atoms_around_the_adatom_A": "Co 0.00 0.00 0.00; Al 1.47 -0.85 -1.70; Al 0.00 1.70 -1.70; Al -1.47 -0.85 -1.70; W 2.83 1.63 -1.97; W 0.00 -3.27 -1.97; W -2.84 1.63 -1.97"}}, "clean_surface": {"work_function_eV": {"r²SCAN+rVV10": 4.23, "PBEsol": 4.22, "RPBE": 4.03}, "top_layer's_d_band_centre_from_the_Fermi_level_eV": {"r²SCAN+rVV10": {"W": -0.16}}}, "free_atom": {"moment_muB": {"r²SCAN+rVV10": 3.0, "PBEsol": 3.0, "RPBE": 3.0}}, "notes_on_the_results": {"doubts": ["The search met a structure in which the atom has gone beneath the surface, or displaced or reacted with its atoms, and which is 1.11 eV lower in r²SCAN+rVV10. So any barriers are those of a metastable adatom. In r²SCAN+rVV10 that structure is the exchange's end.", "At the lowest site the atom lies at least partly within the top layer, so it is no ordinary adatom, and a hop's barrier includes its climb out.", "The methods give the adatom unlike spins at its lowest site, with 1.2 μB in r²SCAN+rVV10, 0.0 μB in PBEsol and 0.1 μB in RPBE."]}, "run_times": ["r²SCAN+rVV10 relaxation of a bulk metal in our DFT code (1 atoms): 7 s on 8 vCPUs (AMD EPYC).", "r²SCAN+rVV10 relaxation of a clean slab in our DFT code (64 atoms): 204 s on 16 vCPUs (AMD EPYC).", "search for sites and paths on the learned potential PET-OMat-S v1.0.0 (65 atoms): 190 s on 8 vCPUs (Intel Xeon).", "r²SCAN+rVV10 single points that steer the search in our DFT code, 8 runs (65 atoms): 14 to 17 s each on one H100.", "search for sites and paths on the learned potential PET-OMat-S v1.0.0, corrected to the DFT points so far, 4 runs (65 atoms): 93 to 214 s each on 8 vCPUs (AMD EPYC, Intel Xeon).", "r²SCAN+rVV10 points that settle a minimum, and its search for lower states, in our DFT code, 3 runs (65 atoms): 30 to 40 s each on one H100.", "r²SCAN+rVV10 points that settle a saddle, and its search for lower states, in our DFT code, 2 runs (65 atoms): 41 to 43 s each on one H100.", "r²SCAN+rVV10 single point of a clean slab, with the search for lower states, in our DFT code (64 atoms): 23 s on one H100.", "r²SCAN+rVV10 states of a free atom in our DFT code (1 atoms): 152 s on 8 vCPUs (AMD EPYC).", "r²SCAN+rVV10 single points for the adatom's vibrations in our DFT code, 2 runs (65 atoms): 26 to 28 s each on one H100.", "PBEsol relaxation of a bulk metal in our DFT code (1 atoms): 5 s on 8 vCPUs (AMD EPYC).", "PBEsol relaxation of a clean slab in our DFT code, 2 runs (64 atoms): 8 to 16 s each on one H100.", "PBEsol single point of a clean slab, with the search for lower states, in our DFT code (64 atoms): 17 s on one H100.", "PBEsol states of a free atom in our DFT code (1 atoms): 26 s on 8 vCPUs (AMD EPYC).", "PBEsol points that settle a minimum, and its search for lower states, in our DFT code (65 atoms): 49 s on one H100.", "PBEsol points that settle a saddle, and its search for lower states, in our DFT code, 2 runs (65 atoms): 27 to 35 s each on one H100.", "RPBE relaxation of a bulk metal in our DFT code (1 atoms): 6 s on 8 vCPUs (AMD EPYC).", "RPBE relaxation of a clean slab in our DFT code, 2 runs (64 atoms): 8 to 15 s each on one H100.", "RPBE single point of a clean slab, with the search for lower states, in our DFT code (64 atoms): 15 s on one H100.", "RPBE states of a free atom in our DFT code (1 atoms): 30 s on 8 vCPUs (AMD EPYC).", "RPBE points that settle a minimum, and its search for lower states, in our DFT code (65 atoms): 36 s on one H100.", "RPBE points that settle a saddle, and its search for lower states, in our DFT code, 2 runs (65 atoms): 26 to 37 s each on one H100."]}